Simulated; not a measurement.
{"formula": "BeO", "crystal": "BeO", "space_group": "P6_3mc", "property": "how much a point defect lowers the lattice thermal conductivity", "of": {"defect": "As on O's site", "site": "2b (0.3333, 0.6667, 0.3779)", "charge": 0, "unpaired_electrons": 1, "guest's_distance_from_that_site_in_r²SCAN_Å": 0.07, "masses_amu": {"As": 74.9, "O": 16.0}, "1e20_per_cm3_as_percent_of_the_atoms": 0.069}, "series": ["Defects on O's site in BeO, at a charge of 0, as scatterers of heat", "As on O's site in BeO, at each charge, as a scatterer of heat", "As on O's site in different crystals, at a charge of 0, as a scatterer of heat"], "method": {"programs": "VASP 6.6.1 for the forces, phono3py 4.13 for three-phonon scattering and the Boltzmann equation, FourPhonon 1.3 for four-phonon scattering, and our own scripts for the sum over the three lowest branches, isotope scattering (by Tamura's formula), relaxations, force constants and T-matrix", "steps": ["The defect's spin and starting structure were taken from a separate search of ours in VASP, among several structures. By that search's energies in r²SCAN, set against HSE06's band edges, this is its stable charge for Fermi levels from 3.82 to 4.82 eV above the valence-band top, in a gap of 9.56 eV.", "It was relaxed in r²SCAN in supercells of 72 and 192 sites, and from r²SCAN's structure in HSE06 and in PBEsol in 72, each at that method's own lattice constants, with its spin held. Since one k-point can distort a defect in the small supercell, r²SCAN relaxed it there with 3 symmetric ones, and the force that one alone then leaves was taken out of the other two methods' relaxations. Its distances and stretching constants are given for the large supercell in r²SCAN, and for the small one in the other two. ", "In each of those, force constants were calculated for the guest and its first neighbours, and for any far-moved or spin-bearing atoms and their neighbours, by moves of ±0.02 Å, with symmetry used for equivalent atoms. In r²SCAN's small supercell that was done for the nearest 18 atoms, out to about the second neighbours, and every method takes the outer ones' part from there. HSE06 and PBEsol take the change from the small supercell to the large one from r²SCAN. Further out, to about 7 Å, the change in the force constants comes from the defect's strain and the pure crystal's third-order constants.", "Each phonon's rate of scattering is the T-matrix's, which holds to all orders for one defect in an endless crystal (after Mingo and others, 2010). It's averaged over the defect's orientations, multiplied by the concentration, and added to the phonon's other rates. A rate that is given for a frequency is a weighted mean over the phonons within about 12% of it, each scaled to it as the fourth power (or within about 20% and as the square, for the pure crystal's). So near a sharp resonance it can be far from the rate at that very frequency. Mass and bonds interfere, so their separate parts don't add up to the whole. A resonance here is a frequency at which one scattering channel's phase shift rises through an odd multiple of π/2, where that channel scatters as strongly as it can. It may be sharp or very broad, and is counted only if the shift goes on by at least 0.1π before it falls back. The shifts are found with the crystal's spectrum smoothed over about 0.2% of its highest frequency, so a resonance that needs a sharper feature of that spectrum, such as a flat band's edge, isn't counted. In 200 tests on coarser grids of frequencies and wavevectors, 96% gave the same result within 3%. In the others the lowest resonance moved by up to 60%, or was found on only one grid.", "The pure crystal was relaxed in each method, at 0 K and with no thermal expansion. HSE06's was relaxed in r²SCAN with the hybrid's change in the forces and stress added, as found in a supercell of 72 atoms.", "Its harmonic force constants come from moving each atom by ±0.02 Å, in r²SCAN in a supercell of 192 atoms. HSE06's and PBEsol's are those, plus the method's own difference from r²SCAN in 72 atoms. Each supercell has one k-point, away from Γ, and a cutoff of 420 eV. The dipoles' long-range part has VASP's Born charges in PBEsol, and the electronic permittivity in r²SCAN from our DFT code. It's multiplied by 0.97 in HSE06 and 0.87 in PBEsol, as fitted to their distant force constants.", "Its third- and fourth-order constants were fitted to the forces in small, randomly shaken supercells, in r²SCAN and in PBEsol. HSE06 has no fit of its own. It takes r²SCAN's, with the third order multiplied by 1.06, the ratio of the two methods' cubic forces in one shaken supercell.", "The conductivity is the lattice's alone, with three-phonon, four-phonon and natural isotope scattering, and is a mean over directions unless one is named. Relaxation times were summed over a mesh of 10,625 wavevectors, except in the three lowest branches, which our own script summed over 6,000 distinct ones that crowd towards Γ. There the three- and four-phonon rates are interpolated, with the three-phonon ones near Γ calculated on meshes two and four times as fine. For longer waves than were calculated, both are taken to fall as the square of the frequency. What the full solution of the Boltzmann equation adds to the relaxation times' result was taken from a mesh of 2,025 wavevectors, and the tunnelling between branches was added."], "known_error": "This method missed our pass mark against measurements at 300 K. For 11 impurities that give few free carriers, r²SCAN's added thermal resistivity is typically off by a factor of 1.6, either way, where the mark was 1.5. The worst three are off by 2.5 to 3, and the conductivity itself typically by 22%. Of 21 pairs of their samples that differ clearly, 15 are in the right order. A twelfth impurity gave no result. No oxide is in that check. The change in the force constants is cut off beyond the nearest atoms, in every method alike. Against r²SCAN's own forces for a frozen sound wave, on ten dopants, that put the bonds' part of the scattering off by about 10% in the middle of the acoustic band, and by a typical factor of 1.5 (2.7 at worst) at the lowest frequencies tested, either way. Against published calculations of 12 defects, r²SCAN's added resistivity is within 40% for nine. For three shallow dopants it's about two to four times smaller than theirs, which we haven't explained."}, "results": {"r²SCAN": {"mean_conductivity_at_300_K_W_per_m_K": {"pure": 348, "1e17 per cm³": 347, "1e18 per cm³": 336, "1e19 per cm³": 268, "1e20 per cm³": 109, "1e21 per cm³": 25.0}, "defects_per_cm3_that_lower_it_by": {"a tenth": 3.4e+18, "half": 4e+19}, "with_1e20_defects_per_cm3": {"fall_at_300_K_percent": 69, "added_thermal_resistivity_at_300_K_m_K_per_kW": 6.3, "conductivity_at_300_K_with_part_of_the_scattering_W_per_m_K": {"the change of mass alone": 177, "the change of the bonds alone": 129}, "other_conductivities_W_per_m_K": {"across c, at 300 K": {"pure": 346, "with_defects": 104}, "along c, at 300 K": {"pure": 353, "with_defects": 121}, "at 200 K": {"pure": 692, "with_defects": 126}, "at 400 K": {"pure": 228, "with_defects": 96.6}, "at 600 K": {"pure": 131, "with_defects": 74.8}, "with boundaries that limit free paths to 20 nm, at 300 K": {"pure": 55.0, "with_defects": 37.1}, "with boundaries that limit free paths to 100 nm, at 300 K": {"pure": 155, "with_defects": 67.7}, "with boundaries that limit free paths to 1000 nm, at 300 K": {"pure": 291, "with_defects": 92.5}}, "below_which_half_of_the_heat_is_carried_by_relaxation_times_at_300_K": {"frequency_THz": {"pure": 11}, "free_path_nm": {"pure": 87}}, "mean_scattering_rates_of_phonons_at_300_K_per_ns": {"3 THz": {"by_their_mass_alone": 3.2, "in_the_pure_crystal": 11}, "4 THz": {"by_their_mass_alone": 16}, "6 THz": {"by_their_mass_alone": 280, "in_the_pure_crystal": 56}, "8 THz": {"in_the_pure_crystal": 85}, "12 THz": {"by_their_mass_alone": 54, "in_the_pure_crystal": 73}, "16 THz": {"by_their_mass_alone": 77, "in_the_pure_crystal": 89}}}, "lowest_resonance": {"frequency_THz": 4.5}, "the_guest's_neighbours": [{"to": "2 Be", "distance_Å": 1.99, "stretching_constant_eV_per_Å2": 11.4}, {"to": "1 Be", "distance_Å": 2.0, "stretching_constant_eV_per_Å2": 12.6}, {"to": "1 Be", "distance_Å": 2.08, "stretching_constant_eV_per_Å2": 8.0}], "O's_neighbours_in_the_pure_crystal": [{"to": "3 Be", "distance_Å": 1.64, "stretching_constant_eV_per_Å2": 5.0}, {"to": "1 Be", "distance_Å": 1.65, "stretching_constant_eV_per_Å2": 4.6}], "principal_stiffnesses_against_moving_that_atom_alone_eV_per_Å2": {"As": [19.0, 24.1, 27.3], "O in the pure crystal": [20.6, 20.6, 20.6]}}, "HSE06": {"no_result": "Its distortion in HSE06 is much like r²SCAN's, but turned or mirrored. So the force constants that HSE06 takes from r²SCAN don't fit its own, and no values are given."}, "PBEsol": {"no_result": "Its distortion in PBEsol is much like r²SCAN's, but turned or mirrored. So the force constants that PBEsol takes from r²SCAN don't fit its own, and no values are given."}}, "structure": {"host": {"cell_in_Å": {"r²SCAN": {"a": 2.693, "c": 4.374}, "HSE06": {"a": 2.684, "c": 4.36}, "PBEsol": {"a": 2.694, "c": 4.376}}, "sites_in_r²SCAN": [["Be", "2b", 0.3333, 0.6667, 0.0001], ["O", "2b", 0.3333, 0.6667, 0.3779]], "starting_structure": "a measured one from the Crystallography Open Database"}, "the_guest's_place_in_r²SCAN_as_fractions_of_the_cell": [0.347, 0.675, 0.363], "nearby_atoms_in_r²SCAN_in_Å_from_the_guest_with_x_along_a_and_y_in_the_plane_of_a_and_b": [["As", 0.0, 0.0, 0.0], ["Be", -0.09, 1.85, 0.74], ["Be", -0.03, -0.02, -2.0], ["Be", 1.55, -1.01, 0.74], ["Be", -1.67, -0.98, 0.77], ["O", 2.72, -0.05, 0.07], ["O", 1.33, 2.39, 0.07], ["Be", -0.02, -0.01, 2.74], ["O", 1.38, -0.84, -2.27], ["O", -0.03, 1.61, -2.27], ["O", -2.78, -0.04, 0.07], ["O", -1.43, -0.83, -2.26], ["O", -1.43, -2.4, 0.07], ["O", -1.44, 2.43, 0.07], ["O", 1.39, -2.47, 0.07], ["O", 1.39, -0.85, 2.35], ["O", -0.04, 1.63, 2.35], ["O", -1.44, -0.83, 2.34]]}, "notes": {"on all the methods": ["These values are for this defect alone, spread at random, with no clusters or precipitates. The higher concentrations may be far more than the crystal can dissolve.", "Scattering by the defect's spin, or by its hopping between equivalent distortions, is left out.", "In r²SCAN the defect has less symmetry in the small supercell than in the large one. So where HSE06 and PBEsol split neighbours or stiffnesses that are alike in r²SCAN, that's probably their small supercell's doing.", "Spin–orbit coupling is left out.", "In r²SCAN, the added resistivity at 1e20 per cm³ changes by 1.2% without the finest mesh of wavevectors, by relaxation times, and by 9.6% if the second neighbours' own force constants come from the strain alone.", "In the small supercell, one k-point leaves a force of up to 0.26 eV/Å in r²SCAN on the structure that was relaxed with several. So the defect feels its periodic images strongly there, and the other methods' differences from r²SCAN are less sure.", "The pure crystal's own force constants and scattering rates were calculated once beforehand, in 112 core-hours, which the runs below leave out."]}, "run_times": ["r²SCAN relaxation in VASP, 2 runs (72 to 192 atoms): 1,079 to 1,122 s each on 32 vCPUs (AMD EPYC, Intel Xeon).", "r²SCAN relaxation in VASP (72 atoms): 94 s on 16 vCPUs (AMD EPYC).", "r²SCAN force constants in VASP, 3 runs (72 atoms): 546 to 2,289 s each on 16 vCPUs (AMD EPYC).", "the change in the force constants, and the supercell's stability, 4 runs: 1 to 2 s each on 4 vCPUs (AMD EPYC, Intel Xeon).", "r²SCAN force constants in VASP, 8 runs (192 atoms): 751 to 1,748 s each on 32 vCPUs (AMD EPYC, Intel Xeon).", "the T-matrix, and the Boltzmann equation in phono3py, 3 runs: 190 to 263 s each on 16 vCPUs (AMD EPYC, Intel Xeon).", "the scattering's phase shifts, for any resonances, 3 runs: 64 to 71 s each on 16 vCPUs (AMD EPYC, Intel Xeon).", "HSE06 relaxation in VASP, 3 runs (72 atoms): 732 to 1,724 s each on 16 vCPUs (AMD EPYC, Intel Xeon).", "HSE06 single point, with the orbitals' phases, in VASP (72 atoms): 228 s on 16 vCPUs (AMD EPYC).", "HSE06 force constants in VASP, 4 runs (72 atoms): 1,338 to 2,360 s each on 16 vCPUs (AMD EPYC, Intel Xeon).", "PBEsol relaxation in VASP, 2 runs (72 atoms): 35 to 529 s each on 16 vCPUs (AMD EPYC, Intel Xeon).", "PBEsol force constants in VASP (72 atoms): 1,198 s on 16 vCPUs (AMD EPYC)."]}